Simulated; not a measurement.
{"series": "Core levels after adsorption of the compounds MF6 on amorphous Al₂O₃ with 7.2 F per nm²", "what_changes": "the central atom M", "about": "These values are gathered from the members' own records, and the series may have further members that aren't given here. A pair of members is compared in the methods that have both. The methods disagree on it if two put it in opposite orders, each by more than any stated margin, and it's otherwise too close to tell if one is within that margin. Signs are counted likewise. A percentage is null where the mean size is within the margin. Agreement between methods doesn't show that they're right.", "quantities": [{"quantity": "shift of the named atom's line from the free molecule's, in eV", "methods_and_checks": ["Plane-wave PAW DFT in VASP 6.6.1, as the difference of total energies with and without a core hole, corrected on a surface for the hole's periodic images. Each functional takes the same structure, which r²SCAN+rVV10 in our DFT code relaxed, mostly from a learned potential's proposal. Each element's binding energies are tied to one measured line, so the functionals' agreement on their size shows little, and it's their changes between members that test them. The runs have a frozen core, and on our test molecules r²SCAN's 2p shifts of Al, Si, P and S were on average 6 to 7% larger than all-electron PySCF's, by up to 0.6 eV, and some metals' were off by as large a share or more. A small shift whose initial- and final-state parts nearly cancel can be off by a larger one. A member with unlike atoms of an element gives the sort that its note names. Unless the quantity names an element, that atom can be of another element from one member to the next, as the one that binds comes first. Outside metals each face has its own zero, its vacuum level, so a change of binding energy between faces includes that of their potentials, and spectra wouldn't show it as it stands. Members can differ in their site and coverage, and their own records have the known errors."], "members": [{"member": "MoF6", "note": "3d5/2 of Mo in MoF6, bonded to 6 F, and to O of the surface; counted from free MoF6's Mo bonded to 6 F; its own record has a doubt; its sort is unchecked against measurements. Its energy was slow to settle, probably as electrons drifted into a level that the hole pulls down, so every functional's value may include some or all of that transfer. Its values, but for PBEsol's, are from a second start, which stops sooner, with less transfer of electrons, and where a transfer is real the first may be the better.", "HSE06": -2.02, "PBEsol": -1.97}, {"member": "WF6", "note": "4f7/2 of W in WF6, bonded to 6 F, and to O of the surface; counted from free WF6's W bonded to 6 F; its own record has a doubt; its sort is unchecked against measurements. Its energy was slow to settle, probably as electrons drifted into a level that the hole pulls down, so every functional's value may include some or all of that transfer.", "r²SCAN": -1.54, "HSE06": -1.51, "PBEsol": -1.49}]}, {"quantity": "F 1s binding energy from the clean face's vacuum level, in eV", "methods_and_checks": ["Plane-wave PAW DFT in VASP 6.6.1, as the difference of total energies with and without a core hole, corrected on a surface for the hole's periodic images. Each functional takes the same structure, which r²SCAN+rVV10 in our DFT code relaxed, mostly from a learned potential's proposal. Each element's binding energies are tied to one measured line, so the functionals' agreement on their size shows little, and it's their changes between members that test them. The runs have a frozen core, and on our test molecules r²SCAN's 2p shifts of Al, Si, P and S were on average 6 to 7% larger than all-electron PySCF's, by up to 0.6 eV, and some metals' were off by as large a share or more. A small shift whose initial- and final-state parts nearly cancel can be off by a larger one. A member with unlike atoms of an element gives the sort that its note names. Unless the quantity names an element, that atom can be of another element from one member to the next, as the one that binds comes first. Outside metals each face has its own zero, its vacuum level, so a change of binding energy between faces includes that of their potentials, and spectra wouldn't show it as it stands. Members can differ in their site and coverage, and their own records have the known errors."], "members": [{"member": "MoF6", "note": "1s of F in MoF6, bonded to Mo, and to Al of the surface; its sort is unchecked against measurements", "r²SCAN": 692.53, "HSE06": 692.53, "PBEsol": 692.4}, {"member": "WF6", "note": "1s of F in WF6, bonded to W, and to Al of the surface; its sort is unchecked against measurements", "r²SCAN": 692.57, "HSE06": 692.6, "PBEsol": 692.48}], "agreement": {"margin": 0.1, "all methods": {"on_each_member's_sign": {"agree": 2, "disagree": 0}, "on_each_pair's_order": {"agree": 0, "disagree": 0, "too_close_to_tell": 1}}, "HSE06 against r²SCAN": {"on_each_member's_sign": {"agree": 2, "disagree": 0}, "on_each_pair's_order": {"agree": 0, "disagree": 0, "too_close_to_tell": 1}, "mean_difference": 0.015, "mean_absolute_difference_as_percent_of_the_mean_size": 0.0, "mean_absolute_difference_in_changes_between_members_as_percent_of_their_mean_size": null}, "PBEsol against r²SCAN": {"on_each_member's_sign": {"agree": 2, "disagree": 0}, "on_each_pair's_order": {"agree": 0, "disagree": 0, "too_close_to_tell": 1}, "mean_difference": -0.11, "mean_absolute_difference_as_percent_of_the_mean_size": 0.0, "mean_absolute_difference_in_changes_between_members_as_percent_of_their_mean_size": null}}}, {"quantity": "shift from the substrate's own line, of a surface atom that the species has changed, in eV", "methods_and_checks": ["Plane-wave PAW DFT in VASP 6.6.1, as the difference of total energies with and without a core hole, corrected on a surface for the hole's periodic images. Each functional takes the same structure, which r²SCAN+rVV10 in our DFT code relaxed, mostly from a learned potential's proposal. Each element's binding energies are tied to one measured line, so the functionals' agreement on their size shows little, and it's their changes between members that test them. The runs have a frozen core, and on our test molecules r²SCAN's 2p shifts of Al, Si, P and S were on average 6 to 7% larger than all-electron PySCF's, by up to 0.6 eV, and some metals' were off by as large a share or more. A small shift whose initial- and final-state parts nearly cancel can be off by a larger one. A member with unlike atoms of an element gives the sort that its note names. Unless the quantity names an element, that atom can be of another element from one member to the next, as the one that binds comes first. Outside metals each face has its own zero, its vacuum level, so a change of binding energy between faces includes that of their potentials, and spectra wouldn't show it as it stands. Members can differ in their site and coverage, and their own records have the known errors."], "members": [{"member": "MoF6", "note": "2p3/2 of surface Al bonded to 3 F and O, and to F of the species; its sort is unchecked against measurements", "r²SCAN": 0.33, "HSE06": 0.34, "PBEsol": 0.28}, {"member": "WF6", "note": "2p3/2 of surface Al bonded to 3 F and O, and to F of the species; its sort is unchecked against measurements", "r²SCAN": 0.48, "HSE06": 0.49, "PBEsol": 0.43}], "agreement": {"margin": 0.1, "all methods": {"on_each_member's_sign": {"agree": 2, "disagree": 0}, "on_each_pair's_order": {"agree": 1, "disagree": 0}}, "HSE06 against r²SCAN": {"on_each_member's_sign": {"agree": 2, "disagree": 0}, "on_each_pair's_order": {"agree": 1, "disagree": 0}, "mean_difference": 0.01, "mean_absolute_difference_as_percent_of_the_mean_size": 2.5, "mean_absolute_difference_in_changes_between_members_as_percent_of_their_mean_size": 0.0}, "PBEsol against r²SCAN": {"on_each_member's_sign": {"agree": 2, "disagree": 0}, "on_each_pair's_order": {"agree": 1, "disagree": 0}, "mean_difference": -0.05, "mean_absolute_difference_as_percent_of_the_mean_size": 12.3, "mean_absolute_difference_in_changes_between_members_as_percent_of_their_mean_size": 0.0}}}]}